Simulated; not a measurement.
{"step": "CH3OH* → CH3* + OH*", "face": "TiN(100)", "about": "Part of a network of reactions for the thermal atomic layer deposition of TiN on itself. The slab was cut from the crystal at rev-vdW-DF2's lattice (a = 4.230 Å), and is 6.4 Å thick, with its lowest 50% of atoms held and N and Ti outermost. In rev-vdW-DF2 it had the lowest surface energy of 6 endings with the film's own formula, of 6 low-index faces that aren't polar, each in its smallest cell. In rev-vdW-DF2's tests of this slab with Cl, CO and an adatom, a finer k-mesh than the energies' moved an energy of adsorption by up to 0.03 eV (1.4%), a wider cell (where the site was the same) by 0.010 eV (0.5%), and more held layers by 0.12 eV (6.2%), where the percentages are of those energies' mean size. Its low work function can bring the program's warning of density in the vacuum, but 7.5 Å more vacuum moved the energies of NH₃, NH₂ and Br by under 0.001 eV (0.1% of their binding). Vibrations are taken on a rigid slab, so by the reduced mass the stretch of a bond to one of its N, other than H's, can be a quarter or more too low.", "method": "Plane-wave PAW DFT in our DFT code. rev-vdW-DF2 made the structures and vibrations, from starts that learned potentials proposed, and r²SCAN+rVV10, optB88-vdW and RPBE are single points on those structures. optB88-vdW is close kin to rev-vdW-DF2, so their agreement shows little, and RPBE has no dispersion, so it binds large fragments too weakly. A star marks what is adsorbed. Each fragment is alone in its cell on a clean face, where a film that grows is crowded and rough. Energies are electronic, with no zero-point energy unless they say so. The slab is Ti48N48, with its lowest 48 atoms held, in a cell of 1.07 nm² by 22.5 Å, with a dipole correction. Its k-mesh is 2×2 shifted for structures and 3×3 for energies, which are extrapolated from a Gaussian smearing of 0.2 eV. Each energy had a search for lower electronic states. rev-vdW-DF2's also tested for a magnet, and the other methods have spin only where it found one. Wavenumbers are with the slab held still, so by the reduced mass the stretch of a bond to one of its atoms is too low, by up to about half where that atom is much the lighter. Reactants and products are each at their lowest found, and apart, from runs that aren't among those timed here. Free molecules and solids were relaxed in rev-vdW-DF2 too, in cells and meshes of their own, and each method has one cutoff for them and the slab. Atoms count as bonded within 1.22 times the sum of their covalent radii plus 0.1 Å, and hollows of different stacking aren't told apart.", "search": "The learned potential PET-MAD began 18 scans and 40 guesses with the bonds half made, and refined the lowest, which it also tried at 24 other places. Another learned potential climbed from 32 copies of the lowest tops. DFT tried 3 of the lowest paths, and a lower one may exist. Moves between sites and conformers are taken to be faster than the step. One calculator jumped between all these structures, which is the likely cause of any warning on its trajectory's energy.", "known_errors": ["Against 15 barriers of small molecules on Ru, Rh, Ir and NiAl, derived from measurements (three are those of functionals that match molecular beams, one of them RPBE), the mean absolute error was 0.41 eV (46% of the mean size) in rev-vdW-DF2, 0.50 (55%) in r²SCAN+rVV10, 0.35 (39%) in optB88-vdW and 0.16 (18%) in RPBE. On average rev-vdW-DF2 put the 7 from the gas 0.56 eV (77%) too low, the 5 splittings on the surface 0.29 eV (31%) too low and the 3 recombinations 0.28 eV (22%) too high. In rev-vdW-DF2, 29 differences between them of over 0.2 eV (0.87 on average) were 58% off, and 86% had the right sign. So rev-vdW-DF2 missed our pass mark (0.2 eV and 25%, with differences under 50% off and 85% right in sign). RPBE met it. Trends between faces are barely tested. No measured case had a halogen, a precursor or a large ligand, or was on Mo or a silicide.", "A random 162 steps were searched again on PET-MAD alone, about three times as hard and from another seed. In rev-vdW-DF2 its top was over 0.1 eV lower (about 14% of a typical barrier) in 24, and that much higher in 11. Only 10 of the lower ones were converged saddles that lead to the products, and those were at most 0.5 eV lower.", "As a test of the program alone, VASP made r²SCAN+rVV10 single points on the same structures for 1099 steps of smaller fragments without spin. Its barriers differed from our DFT code's by a mean 0.004 eV (0.6% of their mean size), and by at most 0.03."], "outcome": "The top is a saddle that was converged on DFT's forces, with a negative curvature along its mode. DFT relaxations from its two sides gave the structures before and after it. Those could stop at 0.05 eV/Å, so either may be a shelf and no true minimum.", "top_above_the_reactants_eV": {"rev-vdW-DF2": 1.27, "r²SCAN+rVV10": 1.15, "optB88-vdW": 1.18, "RPBE": 1.15, "range": "0.12 eV, 10% of their mean size (0.12 eV without RPBE)"}, "top_above_the_free_molecule_eV": {"rev-vdW-DF2": 0.55, "r²SCAN+rVV10": 0.31, "optB88-vdW": 0.39, "RPBE": 1.01, "range": "0.70 eV, 124% of their mean size (0.24 eV without RPBE)", "signs": "agree"}, "reaction_energy_eV": {"rev-vdW-DF2": -0.74, "r²SCAN+rVV10": -1.07, "optB88-vdW": -0.88, "RPBE": -0.9, "range": "0.33 eV, 37% of their mean size (0.33 eV without RPBE)", "signs": "agree"}, "rates": {"about": "By transition-state theory, at kT/h over the highest in free energy of the top and the two sides, with no tunnelling, diffusion or count of equivalent paths. Where two fragments meet, a constant is per site, and is to be multiplied by both coverages. The adsorbate's atoms vibrate harmonically on a rigid slab, with imaginary modes and those under 50 cm⁻¹ raised to that, which understates the entropy of what is loosely bound.", "°C": [200, 300, 400], "forward": {"rev-vdW-DF2_zero_point_change_to_the_top_eV": -0.19, "rev-vdW-DF2_prefactor_over_the_top_at_300_°C_per_s": "3.5e+13", "log10_rate_constant_per_s": {"rev-vdW-DF2": [1.8, 4.0, 5.6], "r²SCAN+rVV10": [3.2, 5.1, 6.5], "optB88-vdW": [2.8, 4.8, 6.2], "RPBE": [3.1, 5.1, 6.5], "range": [1.4, 1.1, 0.9], "range_without_RPBE": [1.4, 1.1, 0.9]}}, "backward": {"rev-vdW-DF2_zero_point_change_to_the_top_eV": -0.01, "rev-vdW-DF2_prefactor_over_the_top_at_300_°C_per_s": "7.9e+12", "log10_rate_constant_per_s": {"rev-vdW-DF2": [-8.5, -4.7, -2.1], "r²SCAN+rVV10": [-10.7, -6.6, -3.7], "optB88-vdW": [-9.1, -5.2, -2.5], "RPBE": [-9.0, -5.2, -2.4], "range": [2.2, 1.9, 1.6], "range_without_RPBE": [2.2, 1.9, 1.6]}}, "from_the_gas": {"about": "Of an ideal gas that is trapped at every collision, and then either leaves or takes this step, on 15 sites a nm².", "collisions_per_site_and_s_at_10_Pa": [14000.0, 13000.0, 12000.0], "log10_chance_per_collision": {"rev-vdW-DF2": [-7.4, -6.4, -5.6], "r²SCAN+rVV10": [-4.9, -4.3, -3.9], "optB88-vdW": [-5.8, -5.0, -4.5], "RPBE": [-12.4, -10.5, -9.1], "range": [7.5, 6.2, 5.2], "range_without_RPBE": [2.5, 2.1, 1.7]}}}, "in_rev-vdW-DF2": {"apart": {"CH3OH*": "O to 1 Ti", "CH3*": "C to 1 Ti", "OH*": "O to 1 Ti"}, "along_the_path": {"before": {"eV_against_the_top_on_the_structures_mesh": -1.28, "parting_C1–O5_Å": 1.44, "bonded": "O to 1 Ti"}, "top": {"eV_against_the_top_on_the_structures_mesh": 0.0, "parting_C1–O5_Å": 2.11, "bonded": "O to 1 Ti"}, "after": {"eV_against_the_top_on_the_structures_mesh": -1.86, "parting_C1–O5_Å": 3.28, "bonded": "C to 1 Ti; O to 1 Ti"}}, "at_the_top": {"bonds_to_the_slab_Å": {"O5–Ti(s)": [1.99]}, "own_bonds_Å": {"C1–H2": 1.09, "C1–H3": 1.09, "C1–H4": 1.09, "O5–H6": 0.97}, "bader_charge_e": -0.46, "bader_charges_e": {"C1": -0.01, "H2": 0.03, "H3": 0.03, "H4": 0.02, "O5": -1.05, "H6": 0.52}, "work_function_eV": {"clean": 3.17, "with_it": 3.3}, "d_band_centre_of_the_bonded_atoms_when_clean_eV": 0.79, "moment_of_the_cell_μB": 0.75, "largest_move_of_a_slab_atom_Å": 0.22, "wavenumbers_cm-1": "375i 60 73 99 145 156 353 399 491 537 692 777 1366 1375 3015 3173 3192 3673", "structure_Å": "C1 0.00 0.00 3.15; H2 1.00 -0.29 2.83; H3 -0.31 -0.27 4.15; H4 -0.47 0.87 2.68; O5 -0.96 -1.52 2.06; H6 -1.83 -1.51 2.50; Ti(s) -1.01 -1.50 0.07"}}, "notes": ["No barrier was sought between the gas and its adsorbed state."], "run_times": ["a search for a fragment's poses with the learned potential PET-MAD (102 atoms): 117 s on 16 vCPUs (Intel Xeon).", "a search for a step's saddles with the learned potential PET-MAD (102 atoms): 936 s on 16 vCPUs (AMD EPYC).", "rev-vdW-DF2 search for a saddle and its ends in our DFT code, with the learned potential PET-MAD choosing the steps, 3 runs (102 atoms): 882 to 1,852 s each on 16 vCPUs (AMD EPYC, Intel Xeon).", "rev-vdW-DF2 relaxation of a slab in our DFT code (96 atoms): 72 s on 16 vCPUs (Intel Xeon).", "rev-vdW-DF2 single point on a slab in our DFT code, with a search for lower electronic states, 3 runs (96 to 102 atoms): 50 to 387 s each on 16 vCPUs (AMD EPYC, Intel Xeon).", "r²SCAN+rVV10 single point on a slab in our DFT code, with a search for lower electronic states (96 atoms): 131 s on 16 vCPUs (AMD EPYC).", "optB88-vdW single point on a slab in our DFT code, with a search for lower electronic states (96 atoms): 105 s on 16 vCPUs (Intel Xeon).", "RPBE single point on a slab in our DFT code, with a search for lower electronic states (96 atoms): 47 s on 16 vCPUs (Intel Xeon).", "searches for saddles and their ends with a learned potential, and not DFT (102 atoms): 68 s on one shared H100.", "r²SCAN+rVV10 single point on a slab in our DFT code, with a search for lower electronic states, 2 runs (102 atoms): 345 to 374 s each on 32 vCPUs (AMD EPYC, Intel Xeon).", "optB88-vdW single point on a slab in our DFT code, with a search for lower electronic states, 2 runs (102 atoms): 175 to 323 s each on 32 vCPUs (AMD EPYC).", "RPBE single point on a slab in our DFT code, with a search for lower electronic states, 2 runs (102 atoms): 256 to 274 s each on 32 vCPUs (AMD EPYC, Intel Xeon).", "rev-vdW-DF2 force constants of an adsorbate by finite differences in our DFT code, 2 runs (102 atoms): 1,749 to 3,274 s each on 16 vCPUs (Intel Xeon).", "rev-vdW-DF2 single point on a slab in our DFT code, with a search for lower electronic states (102 atoms): 366 s on 32 vCPUs (AMD EPYC)."]}